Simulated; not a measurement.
{"formula": "SiC", "space_group": "R3m", "property": "point defect", "of": {"defect": "Al on Si's site", "site": ["Si", "3a", 0, 0, 0.2381]}, "method": {"name": "DD-RSH-CAM supercell at one k-point, with the atoms held where r²SCAN left them after a search in PBEsol, and corrected for its size", "program": "VASP 6.6.1, with our DFT code for the band gap and the permittivities, and pydefect 0.10.1 for the correction", "known_error": "Four deep acceptors' levels were 0.4 to 1.2 eV deeper than measured."}, "notes": ["Only the nearest neighbours are listed, so longer bonds may be left out.", "The remaining notes are on the crystal's structure and ground state.", "The gap in r²SCAN is typically 20 to 30% too narrow, by our tests."], "values": {"host_band_gap_eV": 2.96, "stable_charges": [0, -1], "further_charges_may_be_stable": true, "transition_levels": [{"charges": "0/-1", "above_valence_band_eV": 0.67, "below_conduction_band_eV": 2.29}]}, "measured": ["Measured on SiC (phase not stated): defect level above the valence band 260 meV (for Al, acceptor).", "Measured on SiC (4H, P63mc): defect level above the valence band 180 meV, or 0.18 eV (for Al, acceptor, Hall effect).", "Measured on SiC (6H, P63mc): defect level above the valence band 200 meV (for Al, acceptor, shallowest level).", "Measured on SiC (phase not stated): defect level above the valence band 0.275 eV (for Al, acceptor).", "Measured on SiC (4H, P63mc): defect level above the valence band 200 meV (for Al, shallow acceptor)."], "structure": {"cell": {"a": 3.079, "c": 52.864}, "sites": [["Si", "3a", 0, 0, 0], ["Si", "3a", 0, 0, 0.0953], ["Si", "3a", 0, 0, 0.2381], ["Si", "3a", 0, 0, 0.381], ["Si", "3a", 0, 0, 0.5238], ["Si", "3a", 0, 0, 0.6191], ["Si", "3a", 0, 0, 0.8095], ["C", "3a", 0, 0, 0.0357], ["C", "3a", 0, 0, 0.131], ["C", "3a", 0, 0, 0.2739], ["C", "3a", 0, 0, 0.4168], ["C", "3a", 0, 0, 0.5595], ["C", "3a", 0, 0, 0.6548], ["C", "3a", 0, 0, 0.8453]], "relaxed_in": "r²SCAN", "starting_structure": "a calculated one from the Materials Project"}, "ground_state": {"method": "r²SCAN", "program": "our DFT code", "energy_above_hull_meV_per_atom": 0, "magnetic_order": "none"}, "notes_on_the_results": {"notes": ["Charges from +1 to −1 were calculated, in a supercell of 126 atoms whose images lie 9.2 Å apart. There, at one mean-value k-point, away from Γ, VASP relaxed ten defect structures with PBEsol, and then, with r²SCAN, the best at each charge that the defect held. A relaxation stops, often at its first step in the second functional, once it is predicted to gain under 4 meV more in the first or 8 meV in the second, and that gain is counted. One that runs out of steps may have up to 50 meV left. The size correction (after Kumagai and Oba) uses a static permittivity of 9.8 to 10.2 by axis. Of three sites it is on the one that is lowest at a charge of −1, by 0.04 and 0.05 eV in PBEsol. Its other charges were started only there, and on another site its levels may differ. Of the seven sites that Si has, only three were calculated.", "VASP then ran DD-RSH-CAM on three of the defect's structures and on the perfect cell, with the atoms held. Those are the states that were stable in r²SCAN or might become so, and the hybrid hasn't tested any other charge. The valence-band top is the perfect cell's highest level, moved by r²SCAN's step from its k-point to the true top, and the gap of 3.0 eV is DD-RSH-CAM's by our DFT code. DD-RSH-CAM's share of exact exchange falls from 100% at short range to 15% at long range, which is the inverse of the crystal's electronic permittivity, and is half way between at 0.3 Å.", "As the Fermi level rises through the gap, the defect's charge goes from 0 to −1. (0/−1) lies 0.67 eV above the valence-band top and 2.29 eV below the conduction-band bottom. No positive state was found to be stable in the gap (but no starting structure put a second hole into the first one's distortion).", "Counting from the valence-band top, the study from r²SCAN's energies, in HSE06's gap of 2.7 eV, has (0/−1) at 0.53 eV. That puts (0/−1) 2.20 eV below HSE06's conduction-band bottom. That study's energy at a charge of 0 isn't plain r²SCAN's, whose self-interaction tends to spread a carrier. The trapped hole's energy is taken from its orbital, as calculated in the same structure without that carrier.", "At a charge of −1, it has 4 C at 1.97 Å, where Si had 4 C at 1.89 Å. At a charge of 0, with one unpaired electron and 45% of the atoms' spin on three C, it has 4 C at 1.97 to 2.01 Å, where Si had 4 C at 1.89 Å.", "With self-interaction taken out, the study in r²SCAN traps a hole 0.53 eV from the valence-band top, at a charge of 0. Methods can differ by half an eV or more on such a carrier, even on one structure."]}, "run_times": {"this_property": ["Our DFT code, r²SCAN DFPT permittivity and Born charges with their ground state (14 atoms, 64 k-points, further k-points of its own for the field's response): 12 s on 16 vCPUs (AMD EPYC).", "Our DFT code, RPA@r²SCAN dielectric matrix at one q-point with its ground state (14 atoms, 16 k-points, 1,298 empty bands, 150 eV screening cutoff): 26 s on 16 vCPUs (AMD EPYC).", "Our DFT code, DD-RSH-CAM single point (14 atoms, 64 k-points): 18 s on 16 vCPUs (AMD EPYC).", "Our DFT code, DD-RSH-CAM's screened stand-in single point with band energies (14 atoms, 64 k-points, bands at 1 k-point): 25 s on 16 vCPUs (AMD EPYC).", "Our DFT code, r²SCAN single point (14 atoms, 64 k-points): 6 s on 4 vCPUs (AMD EPYC).", "Our DFT code, HSE06 single point with band energies (14 atoms, 64 k-points, bands at 1 k-point): 23 s on 16 vCPUs (AMD EPYC).", "Our DFT code, r²SCAN single point with band energies (14 atoms, 169 k-points, bands at 4 k-points): 10 s on 4 vCPUs (AMD EPYC).", "Our DFT code, r²SCAN DFPT Γ-point phonons, permittivity and Born charges with their ground state (14 atoms, 64 k-points, further k-points of its own for the field's response): 23 s on 16 vCPUs (AMD EPYC).", "pydefect, finite-size charge corrections, 15 runs: 3 to 5 s each on 4 vCPUs, summing to 50 s.", "Its runs, timed or not, include those on the perfect crystal, and the semilocal search for the defect's structures."]}}